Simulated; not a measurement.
{"formula": "CeAuSb2", "space_group": "P4/nmm", "property": "plasma frequency and Fermi velocity", "method": {"name": "r²SCAN+rVV10", "program": "The DFT code and BoltzTraP2 26.3.1", "known_error": "In our tests on 28 metals, its plasma frequencies missed the measured ones by 13% in the median and were mostly too high, most of all in the magnets Fe and FeSn, at 1.7 and 2.6 times the measured."}, "notes": ["BoltzTraP2 interpolated the bands from 1991 irreducible k-points. The sums over the Fermi surface are at 300 K, without spin–orbit coupling. The plasma frequency is Drude's, unscreened. All electrons are taken to have one mean free path λ, which isn't calculated. Correlations that make electrons heavier are left out.", "These are the figures of the magnetic order that is given, and can change much with that order.", "Where Ce's 4f states lie at the Fermi level, their correlation can make the real velocity and plasma frequency far lower.", "The remaining notes are on the crystal's structure and ground state.", "r²SCAN leaves the 4f electron of trivalent Ce at the Fermi level, which can make an insulator a metal. A partly filled 4f shell has several states in r²SCAN, and a calculation can end in one that is up to 0.1 eV per atom above the lowest.", "r²SCAN+rVV10 can give a metal moments that are too large, or that the real one lacks, and can choose the wrong order."], "caution": "The crystal's structure or ground state is in some doubt; see the notes after the results.", "structure": {"origin_choice": 2, "cell": {"a": 4.418, "c": 10.281}, "sites": [["Ce", "2c", 0.25, 0.25, 0.2539], ["Au", "2a", 0.75, 0.25, 0], ["Sb", "2b", 0.75, 0.25, 0.5], ["Sb", "2c", 0.25, 0.25, 0.8237]], "relaxed_in": "r²SCAN+rVV10", "starting_structure": "a calculated one from the Materials Project"}, "values": {"plasma_frequency_eV": 3.7, "rms_fermi_velocity_1e5_m_per_s": 5.3, "resistivity_times_mean_free_path_1e-16_ohm_m2": 22.3, "lowest_plasma_frequency_eV": 1.53, "highest_plasma_frequency_eV": 4.4, "resistivity_times_mean_free_path_along_best_axis_1e-16_ohm_m2": 16.4, "resistivity_times_mean_free_path_along_worst_axis_1e-16_ohm_m2": 79.1}, "ground_state": {"method": "r²SCAN+rVV10", "program": "dft", "energy_above_hull_meV_per_atom": 8, "magnetic_order": "antiferromagnetic", "kind_of_order_is_decided_in_this_method": false}, "notes_on_the_results": {"notes": ["The plasma frequency is 4.40 eV in the ab plane and 1.53 along c, with a root mean square of 3.70. On their own k-mesh, these sums have 0.47 states per eV and atom at the Fermi level.", "The resistivity times λ is 16.4 × 10⁻¹⁶ Ω m² in the ab plane and 79.1 along c, with a harmonic mean of 22.3.", "The remaining notes are on the crystal's structure and ground state.", "The magnetic order is undecided, since the lowest states are too close to rank with confidence.", "A distortion to a lower symmetry strains the crystal by up to 0.3%, which is averaged out in the structure that is given."]}, "run_times": {"this_property": ["r²SCAN+rVV10 single point with band energies, 9 runs (8 atoms, 432 k-points, spin-polarised): from 2.9 min (bands at 113 k-points) to 4.7 min (bands at 320 k-points) on 16 vCPUs (AMD EPYC), summing to 35 min.", "BoltzTraP2, band interpolation and Boltzmann transport, 4 runs (8 atoms, 10 bands): from 5 s (113 irreducible k-points) to 25 s (1,991 irreducible k-points) on 4 vCPUs (AMD EPYC), summing to 42 s.", "Together these used 9.4 vCPU-hours."]}}